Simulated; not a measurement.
{"formula": "RuIn3", "space_group": "P4_2/mnm", "property": "sound speeds, the Debye temperature, and rough estimates of the thermal conductivity", "method": {"name": "Christoffel's equation for sound, starting from the crystal as relaxed in BEEF-vdW", "program": "VASP 6.6.1", "run_in": "BEEF-vdW", "by_quantity": ["Debye temperature, longitudinal speed of sound, transverse speed of sound: BEEF-vdW, from the elastic constants"], "in_general": "The elastic constants, from strained cells in the ground state's own method, give the speeds and the Debye temperature. Cahill's model gives the conductivity of a glass, and Slack's formula a rough one for the crystal, with no scattering calculated and the anharmonicity guessed from Poisson's ratio. In our test on 51 measured crystals, with r²SCAN's elastic constants, Slack's was typically off by a factor of 2.6, either way. The ground state's own program gives the stresses. Our own scripts fit the elastic constants to them, and apply the published formulas."}, "structure": {"cell": {"a": 7.138, "c": 7.403}, "sites": [["Ru", "4f", 0.155, 0.155, 0], ["In", "4c", 0, 0.5, 0], ["In", "8j", 0.3443, 0.3443, 0.2627]], "relaxed_in": "BEEF-vdW", "starting_structure": "a calculated one from the Materials Project"}, "values": {"longitudinal_sound_speed_of_a_polycrystal_in_km/s": 4.17, "shear_sound_speed_of_a_polycrystal_in_km/s": 2.41, "Debye_mean_of_the_sound_speeds_in_km/s": 2.65, "highest_sound_speed_in_any_direction_in_km/s": 4.4, "lowest_sound_speed_in_any_direction_in_km/s": 1.96, "acoustic_impedance_of_a_polycrystal_in_MRayl": 32.7, "Debye_temperature_from_the_elastic_constants_in_K": 276, "least_lattice_thermal_conductivity_at_300_K_by_Cahill's_model_in_W/(m_K)": 0.58, "lattice_thermal_conductivity_at_300_K_by_Slack's_formula_in_W/(m_K)": 5.0}, "notes_on_the_results": {"notes": ["Sound, from the elastic constants by VASP's BEEF-vdW: in a polycrystal 4.17 km/s lengthwise and 2.41 in shear, from a bulk modulus of 76.1 GPa, a shear modulus of 45.4 GPa and a density of 7.85 g/cm³. Its acoustic impedance is 32.7 MRayl.", "The three waves' speeds in km/s are 4.15, 2.69 and 2.62 along a; 3.56, 2.69 and 2.69 along c. Over all directions they range from 1.96 to 4.40.", "Debye temperature: 276 K, from a mean speed of 2.65 km/s, which is over the single crystal's directions and weights the slowest waves most.", "Cahill's model gives 0.58 W/(m K) at 300 K for the conductivity that its lattice would have as a glass, which is roughly the least that it could have.", "Slack's formula gives 5 W/(m K) at 300 K, for 16 atoms in the primitive cell and a Grüneisen parameter of 1.51, which is only guessed from Poisson's ratio, 0.25. No scattering of phonons was calculated."]}, "run_times": {"this_calculation": ["The learned potential PET-OMat, finite-difference Hessian to precondition DFT's relaxation, 4 runs (16 atoms): 9 to 15 s each on 4 vCPUs (AMD EPYC), summing to 44 s.", "VASP, BEEF-vdW relaxation in a fixed cell for the elastic constants, 4 runs (16 atoms, 8×8×8 k-mesh): from 43 min (3 steps) to 2.3 h (7 steps) on 32 vCPUs, summing to 4.6 h.", "Together these used 148 vCPU-hours."]}}